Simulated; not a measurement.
{"defect": "interstitial H", "place": "10.4 Å from the electrode's outer plane at interface 1, in the amorphous SiO₂", "stack": "amorphous SiO₂ between Pt(111) electrodes", "series": ["Interstitial H, in a stack of amorphous SiO₂ between Pt(111) electrodes, by its depth", "Interstitials in the middle of the oxide, in a stack of amorphous SiO₂ between Pt(111) electrodes, by the element", "Interstitial H in the middle of the oxide, for amorphous SiO₂ between electrodes, by the electrode"], "model": "The clean cell has 189 atoms and an area of 101 Å², with sides of 10.0 and 10.0 Å. It repeats the electrode and the oxide with no vacuum, so it's a shorted capacitor with two interfaces, whose outer planes of metal are 21.1 Å apart. The electrode is 5 atomic planes of fcc Pt(111). It has r²SCAN's lattice. The oxide has its exact formula, with no further oxygen for the electrode. The learned potential PET-MAD melted the oxide and cooled it over 19 ps to its bulk's density, with springs that kept the electrode whole, the silica fully bonded and the layers from mixing. r²SCAN took the lowest of 2 such stacks, tried 28 local disturbances on it (none of the last round lowered it by over 0.06 eV), and relaxed its atoms and period. It is one model, and a real interface has many structures. A barrier comes from a straight line through the oxide's inner potentials, extended towards the metal, though in a glass they can bend. ", "method": "Plane-wave PAW DFT, with waves that fade out about a cutoff of 510 eV and end at 561, a shifted 2×2×1 k-mesh and 0.2 eV of Gaussian smearing, extrapolated to none. The meta-GGA r²SCAN and the screened hybrid HSE06 each relaxed all the atoms, and the meta-GGA LAK is a single point on r²SCAN's structures. Each functional's last run had a search for lower electronic states, and a free spin unless a note says otherwise. A hybrid gives the oxide the widest gap of these, and is the least suited to the metal. The learned potential PET-MAD relaxed 52 starts at this site. r²SCAN relaxed 7 of the resulting forms, and then the lowest with its ions moved as for a higher and a lower charge. HSE06 began from r²SCAN's lowest, from any near rival of another charge, and with those moves if a level lay near the Fermi level. Before r²SCAN's lowest form was chosen, another learned potential relaxed 64 distortions of the best so far, and r²SCAN relaxed 2 of the new forms that it gave. The lattice is the clean stack's. Every formation energy includes r²SCAN's step to a 4×4×1 mesh, which is +0.01 eV. The oxide's band edges are its bulk's in the same functional, lined up by the potential at its inner atoms. A glass's lie in the tails of its bands. The cell is neutral, so any charge on the defect comes from the electrodes, whose Fermi level sets it. Every value is for this cell's 9.9 × 10¹³ defects per cm², with no correction to a lone defect. Inside the oxide that density favours smaller charges, lowers a positive defect's levels and raises a negative one's. No value has vibrations or temperature.", "known_errors": "Against 10 measured barriers for electrons, in stacks with stoichiometric interfaces, HSE06 was 1.34 eV off on average (42% of their size), mostly too low. That failed our check, as it did no better between like cases than predicting no change. Against 8 measured barriers for electrons, in stacks with oxidised interfaces, HSE06 was 0.80 eV off on average (25% of their size), mostly too low. That failed our check, as it did no better between like cases than predicting no change. A defect's shift of the barrier had the measured sign in 9 of 9 cases in HSE06, as a median over sites, though 7 of those medians were under 0.1 eV. No formation energy or size of a shift was checked. Where this model's barriers differ from a real gate's, a defect inside the oxide can take another charge there, and its energy differs by about its charge times that. In r²SCAN, doubling the cell's area (at one k-point) lowered the formation energies of charged defects inside the oxide by 0.07 to 0.21 eV in HfO₂ (four cases, averaging 3.5% of their mean size) and by 0.4 to 0.5 eV in SiO₂ (three, 23%). It moved two in amorphous Al₂O₃ by −0.1 and +0.7 eV, the second of which had rebuilt the small cell's glass, and two at an interface by up to 0.06 eV. A harder search, from other random starts, agreed within 0.02 eV in 22 of 23 sampled cases, and lowered one O vacancy in a glass by 1.4 eV (23%). Both used only PET-MAD. Further starts from another learned potential lowered 5 of 50 cases by over 0.1 eV, by a median of 0.4 eV (19%) and up to 4.8, and the method says whether this case had those. No search annealed, so a lower form can still be missed, above all in a glass.", "notes": ["By a continuum model that is good to about a factor of two, with a charge of +1 its periodic copies raise the formation energy by roughly 0.4 eV, against a lone defect's between the same electrodes.", "With a free spin HSE06 makes a false magnet of this electrode (0.54 μB on its average atom), which its values here include.", "With a free spin LAK makes a false magnet of this electrode (0.50 μB on its average atom), which its values here include.", "In HSE06 the spins of far atoms differ from the clean stack's, which adds noise to that energy.", "Only places within 3 to 4 Å of one void were tried, and in a glass a search from 1 Å away has ended half an eV apart."], "conventions": "A formation energy exchanges atoms with H₂ molecules. Edges and peaks count from the Fermi level, and the near atoms' places from the defect, with z rising through the oxide from interface 1 to 2. The barrier runs from the Fermi level to the oxide's conduction edge, and HSE06's is for its own relaxed stack. The bands' shift fades towards a far electrode because the two are shorted. A peak is one in the density of Kohn–Sham states on the oxide's atoms near the defect, between −5 and +2.8 eV, and isn't a charge transition level. An orbital of both spins that lay wholly on those atoms would count as two states. The defect's charge state counts from the clean site, and is inferred from the count of electrons, the spin and the electrode's gain of Bader electrons, where those agree. Other charge states are given if they were found within 0.7 eV in r²SCAN, or 0.35 in HSE06. The electrode's gain is a tenth to four fifths of the charge, since the oxide's polarisation offsets part of it, and its outer layer can take part.", "formation_energy_eV": {"HSE06": 1.17, "LAK": 1.42, "r²SCAN": 1.31}, "inferred_charge_state": {"HSE06": "+1", "LAK": "+1", "r²SCAN": "+1"}, "other_charge_states_found_eV_higher": {"LAK": {"0": 0.6}, "r²SCAN": {"0": 0.6}}, "electron_barrier_of_the_clean_interface_eV": {"HSE06": 3.96, "LAK": 3.19, "r²SCAN": 3.5}, "agreement_of_the_functionals": {"formation_energy": "the same sign in all, with a spread of 0.25 eV, or 19% of its mean size"}, "relaxed_structure": {"HSE06": {"bonds_angstrom": {"H190": {"O114": 0.97}}, "largest_move_of_a_host_atom_angstrom": {"within 5 Å": 0.17, "beyond": 0.14}, "near_atoms_angstrom": {"H190": [0.0, 0.0, 0.0], "O114": [-0.61, -0.75, -0.07], "Si183": [-1.07, -1.18, -1.75], "Si136": [-0.88, -1.77, 1.42], "O152": [-1.09, 0.2, -2.52], "O184": [0.62, -2.16, 1.75], "O117": [0.63, 3.1, -0.46], "O100": [-0.01, -2.24, -2.33], "O162": [-1.65, -1.11, 2.63], "O177": [0.7, 2.51, 2.17], "O157": [-2.54, -1.74, -1.48], "O96": [-1.87, -2.8, 0.72], "O106": [1.98, -0.32, 3.1], "Si134": [2.03, -1.84, 2.52], "O154": [3.62, -0.59, -0.73], "O174": [2.47, 0.24, -2.91], "Si113": [0.68, 3.71, 1.08]}}, "r²SCAN": {"bonds_angstrom": {"H190": {"O114": 0.97}}, "largest_move_of_a_host_atom_angstrom": {"within 5 Å": 0.16, "beyond": 0.17}}}, "other_minima_without_the_electronic_search": {"HSE06": [{"eV_higher": 0.78, "bonded_to": "one O", "spin_in_the_oxide_muB": 1.0}], "r²SCAN": [{"eV_higher": 0.07, "bonded_to": "one O"}, {"eV_higher": 0.6, "bonded_to": "one O", "spin_in_the_oxide_muB": 1.0}, {"eV_higher": 0.94, "bonded_to": "one O"}, {"eV_higher": 1.49, "bonded_to": "one Si", "spin_in_the_oxide_muB": 0.4}]}, "electrons": {"HSE06": {"oxide_edges_nearest_the_defect_in_the_clean_stack_eV": {"valence": -3.55, "conduction": 3.93}, "those_edges_as_the_layer_of_defects_shifts_them_eV": {"valence": -5.2, "conduction": 2.27}, "peaks_that_it_adds_in_that_gap": [{"eV": 2.13, "state": "empty", "states_on_the_near_atoms": 1.5, "mostly_on": ["H190", "O114"]}], "bader_electrons_gained_by_the_electrode": 0.59, "bader_charges": {"H190": 0.66, "O114": -1.5}, "their_changes_from_the_clean_stack": {"O114": 0.17}, "spin_on_the_near_atoms_muB": 0.0, "shift_of_the_oxide's_bands_eV_by_distance_from_that_interface": {"4 Å": -0.97, "7 Å": -1.32, "10 Å": -1.67, "14 Å": -1.46, "17 Å": -0.75}}, "LAK": {"oxide_edges_nearest_the_defect_in_the_clean_stack_eV": {"valence": -2.95, "conduction": 3.27}, "those_edges_as_the_layer_of_defects_shifts_them_eV": {"valence": -4.59, "conduction": 1.63}, "peaks_that_it_adds_in_that_gap": [{"eV": 1.45, "state": "empty", "states_on_the_near_atoms": 1.5, "mostly_on": ["H190", "O114"]}], "bader_electrons_gained_by_the_electrode": 0.59, "bader_charges": {"H190": 0.66, "O114": -1.51}, "their_changes_from_the_clean_stack": {"O114": 0.18}, "spin_on_the_near_atoms_muB": 0.0, "shift_of_the_oxide's_bands_eV_by_distance_from_that_interface": {"4 Å": -0.97, "7 Å": -1.33, "10 Å": -1.68, "14 Å": -1.49, "17 Å": -0.77}}, "r²SCAN": {"oxide_edges_nearest_the_defect_in_the_clean_stack_eV": {"valence": -2.77, "conduction": 3.59}, "those_edges_as_the_layer_of_defects_shifts_them_eV": {"valence": -4.42, "conduction": 1.94}, "peaks_that_it_adds_in_that_gap": [{"eV": 1.76, "state": "empty", "states_on_the_near_atoms": 1.5, "mostly_on": ["H190", "O114"]}], "bader_electrons_gained_by_the_electrode": 0.58, "bader_charges": {"H190": 0.66, "O114": -1.5}, "their_changes_from_the_clean_stack": {"O114": 0.18}, "spin_on_the_near_atoms_muB": 0.0, "shift_of_the_oxide's_bands_eV_by_distance_from_that_interface": {"4 Å": -0.97, "7 Å": -1.33, "10 Å": -1.68, "14 Å": -1.49, "17 Å": -0.77}}}, "run_times": ["search of the defect's forms with the learned potential PET-MAD, 2 runs (190 atoms): 276 to 310 s each on 16 vCPUs (Intel Xeon).", "relaxation with r²SCAN, 12 runs (189 to 190 atoms): 81 to 3,757 s each on 16 vCPUs (AMD EPYC, Intel Xeon, Intel Xeon 6975P-C).", "single point with r²SCAN, 3 runs (189 to 190 atoms): 969 to 2,052 s each on 16 vCPUs (AMD EPYC, AMD EPYC 9755).", "relaxations with a learned potential, and not DFT (190 atoms): 11 s on one shared H100.", "single point with r²SCAN, 2 runs (189 to 190 atoms): 101 to 368 s each on 32 vCPUs (AMD EPYC, AMD EPYC 9755).", "single point with HSE06 (189 atoms): 254 s on one H200.", "relaxation with HSE06, 3 runs (189 to 190 atoms): 52 to 114 s each on one H100.", "single point with HSE06, 2 runs (189 to 190 atoms): 120 to 129 s each on one H100.", "single point with LAK, 3 runs (189 to 190 atoms): 1,048 to 2,594 s each on 16 vCPUs (AMD EPYC, AMD EPYC 9755, AMD EPYC 9R45)."]}